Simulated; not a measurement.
{"formula": "LiInS2", "space_group": "Pna2_1", "property": "Seebeck coefficient against doping and temperature", "of": {"carriers": "electrons"}, "method": {"name": "Boltzmann equation at a constant relaxation time, on r²SCAN's bands with spin–orbit coupling", "program": "The DFT code and BoltzTraP2 26.3.1", "known_error": "In our only tests with gaps over 1 eV in r²SCAN, on three oxides and TiCoSb, whose gaps reach 2.2 eV, it fell short of all 14 measured coefficients, typically by a third. Our checks add no k-points between the lines that a note describes, so a value can occasionally be off by several times what they show, above all where many bands cross near an edge, as in a supercell."}, "notes": ["Each mass is that of one parabolic band with as many electrons and the same conductivity or Seebeck coefficient.", "The values without an axis are for grains of all orientations side by side.", "While one sign of carrier conducts, the coefficient depends on how the relaxation time changes with energy, and not on its length. The second set of values has scattering in proportion to the density of states, which in doped crystals missed measurements by more, nearly always falling short, and sometimes had the wrong sign.", "The highest power factor is sought among the dopings of 10¹⁷ to 10²¹ per cm³ that give the coefficient the carriers' own sign, and leave the Fermi level within 0.5 eV of the gap.", "Doping only moves the Fermi level in the static crystal's bands, which is crude at 10²¹ per cm³. Phonon drag and polarons are left out, and whether the crystal can be so doped or so heated isn't calculated.", "The remaining notes are on the crystal's structure and ground state.", "The gap in r²SCAN is typically 20 to 30% too narrow, by our tests."], "caution": "Some of these results are doubtful; see the notes after them.", "values": {"net_doping_per_cm3": [1e+18, 1e+19, 1e+20, 1e+21], "seebeck_coefficient_microvolt_per_K": {"300 K": [-355, -171, -50, null], "600 K": [-448, -254, -96, null], "900 K": [-504, -309, -135, null]}, "seebeck_coefficient_with_scattering_by_density_of_states_microvolt_per_K": {"300 K": [-306, -127, -23, null], "600 K": [-393, -201, -50, null], "900 K": [-444, -249, -78, null]}, "seebeck_coefficient_by_axis_microvolt_per_K": {"a": {"300 K": [-354, -169, -48, null], "600 K": [-444, -251, -92, null], "900 K": [-498, -303, -128, null]}, "b": {"300 K": [-355, -171, -51, null], "600 K": [-449, -256, -98, null], "900 K": [-506, -311, -138, null]}, "c": {"300 K": [-356, -171, -51, null], "600 K": [-449, -256, -98, null], "900 K": [-506, -311, -138, null]}}, "conductivity_over_relaxation_time_1e18_per_ohm_m_s": {"300 K": [0.079, 0.77, 6.6, null], "600 K": [0.073, 0.72, 6.3, null], "900 K": [0.067, 0.66, 5.9, null]}, "conductivity_over_relaxation_time_by_axis_1e18_per_ohm_m_s": {"a": {"300 K": [0.068, 0.67, 5.5, null], "600 K": [0.062, 0.61, 5.2, null], "900 K": [0.056, 0.55, 4.8, null]}, "b": {"300 K": [0.08, 0.79, 6.7, null], "600 K": [0.075, 0.73, 6.5, null], "900 K": [0.069, 0.68, 6.1, null]}, "c": {"300 K": [0.089, 0.87, 7.5, null], "600 K": [0.082, 0.81, 7.2, null], "900 K": [0.076, 0.75, 6.8, null]}}, "fermi_level_above_the_conduction_band_bottom_eV": {"300 K": [-0.04, 0.03, 0.2, null], "600 K": [-0.14, -0.01, 0.19, null], "900 K": [-0.26, -0.08, 0.16, null]}, "conductivity_mass_in_electron_masses": {"300 K": [0.36, 0.36, 0.43, null], "600 K": [0.39, 0.39, 0.45, null], "900 K": [0.42, 0.43, 0.48, null]}, "seebeck_mass_in_electron_masses": {"300 K": [0.34, 0.34, 0.36, null], "600 K": [0.35, 0.35, 0.37, null], "900 K": [0.36, 0.36, 0.38, null]}, "highest_power_factor_over_relaxation_time_1e10_W_per_m_K2_s": {"300 K": 2.3, "600 K": 6.2, "900 K": 11}, "doping_at_that_power_factor_per_cm3": {"300 K": 2e+19, "600 K": 5e+19, "900 K": 9e+19}, "seebeck_coefficient_at_that_power_factor_microvolt_per_K": {"300 K": -136, "600 K": -141, "900 K": -145}, "gap_of_these_bands_eV": 2.74}, "structure": {"cell": {"a": 6.934, "b": 8.095, "c": 6.527}, "sites": [["Li", "4a", 0.0852, 0.1242, 0], ["In", "4a", 0.0812, 0.6256, 0.0019], ["S", "4a", 0.081, 0.6279, 0.3818], ["S", "4a", 0.083, 0.1231, 0.3751]], "relaxed_in": "r²SCAN", "starting_structure": "a measured one from the Crystallography Open Database"}, "ground_state": {"method": "r²SCAN", "program": "dft", "energy_above_hull_meV_per_atom": 0, "magnetic_order": "none"}, "notes_on_the_results": {"notes": ["The bands have a gap of 2.74 eV, against a gap of 2.76 eV without spin–orbit coupling.", "Within 0.3 eV of their bottom, the conduction bands have minima at Γ (one valley).", "The sums count the calculated bands' states within 1.2 eV of the band edges, with BoltzTraP2's limit on the Fermi function's argument (fd._FD_XMAX) set to 60. For the second set, our script finds the mean squared velocity at each energy in bins of 0.005 meV, on up to eight randomly shifted k-meshes.", "BoltzTraP2 interpolated the bands from 295 k-points that symmetry leaves distinct, and misses further points near the edges by about 1 meV. The crystal's lattice planes lie up to 8.1 Å apart, so each k-point near a band edge was put on a line of 12 across the zone, at right angles to those planes. As a check, the sums were repeated with lines of half as many, and with a Fourier series that is smoother from one line to the next, each time with other random shifts. That changes the given tables of Seebeck coefficients and conductivities by 5% or less, with a coefficient's size taken as at least 86 μV/K and at most 500.", "A null Seebeck coefficient at one doping is where the Fermi level would lie over 0.5 eV beyond the gap, which wasn't calculated."]}, "run_times": {"this_property": ["r²SCAN+SOC single point with band energies (16 atoms, 36 k-points, bands at 30 k-points): 4 s on one H100 GPU.", "r²SCAN+SOC single point with band energies, 2 runs (16 atoms, 36 k-points): 82 s (bands at 54 k-points) and 1.7 min (bands at 29 k-points) on 4 vCPUs.", "r²SCAN+SOC single point with band energies (16 atoms, 36 k-points, bands at 208 k-points): 2.9 min on 16 vCPUs (Intel Xeon).", "BoltzTraP2, band interpolation and Boltzmann transport, 3 runs (16 atoms, 28 bands): from 31 s (201 irreducible k-points) to 32 s (295 irreducible k-points) on 4 vCPUs (AMD EPYC), summing to 95 s.", "BoltzTraP2, band interpolation and search for valleys (16 atoms, 28 bands, 93 irreducible k-points): 3 s on 4 vCPUs (AMD EPYC).", "Together these used 65 vCPU-minutes and 4 s of an H100."]}}